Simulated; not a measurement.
{"series": "The hops that limit the travel of guests with a vacancy of As in In0.5Ga0.5As ordered in (001) planes, at the charge +1", "what_changes": "the guest", "about": "These values are gathered from the members' own records, and the series may have further members that aren't given here. A pair of members is compared in the methods that have both. The methods disagree on it if two put it in opposite orders, each by more than any stated margin, and it's otherwise too close to tell if one is within that margin. Signs are counted likewise. A percentage is null where the mean size is within the margin. Agreement between methods doesn't show that they're right.", "quantities": [{"quantity": "the migration volume, in Å³", "methods_and_checks": ["Plane-wave PAW DFT, from supercells' stresses, with each method on its own lattice. This kind missed its check against measurements. The main methods missed five measured migration volumes, all small, by 93% of their mean size on average. Only one was in a host with a gap, germanium, where r²SCAN has the right sign but over twice the size. No saddle's anisotropy was checked. A migration volume can depend on the supercell's size, mostly in oxides and Ge. In r²SCAN a larger supercell changed 13 of 77 migration volumes by over 10% and 0.5 Å³, with a median of 19% among those. Ten of them were among the 32 in oxides, and two among the five in Ge."], "members": [{"member": "N on a site of As paired with a vacancy of As", "note": "The atom that moves most is N.", "r²SCAN": 9.2, "HSE06": 10.6, "PBEsol": 8.4}, {"member": "P on a site of As paired with a vacancy of As", "note": "The atom that moves most is P.", "r²SCAN": 13.5, "HSE06": 14.9, "PBEsol": 10.6}, {"member": "Sb on a site of As paired with a vacancy of As", "note": "The atom that moves most is As.", "r²SCAN": 0.3, "HSE06": 2.1, "PBEsol": -2.2}], "agreement": {"margin": 0.7, "all methods": {"on_each_member's_sign": {"agree": 2, "disagree": 1}, "on_each_pair's_order": {"agree": 3, "disagree": 0}}, "HSE06 against r²SCAN": {"on_each_member's_sign": {"agree": 2, "disagree": 0, "too_close_to_tell": 1}, "on_each_pair's_order": {"agree": 3, "disagree": 0}, "mean_difference": 1.53, "mean_absolute_difference_as_percent_of_the_mean_size": 20.0, "mean_absolute_difference_in_changes_between_members_as_percent_of_their_mean_size": 3.0}, "PBEsol against r²SCAN": {"on_each_member's_sign": {"agree": 2, "disagree": 0, "too_close_to_tell": 1}, "on_each_pair's_order": {"agree": 3, "disagree": 0}, "mean_difference": -2.07, "mean_absolute_difference_as_percent_of_the_mean_size": 27.0, "mean_absolute_difference_in_changes_between_members_as_percent_of_their_mean_size": 15.9}}}]}